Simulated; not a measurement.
{"formula": "La2MnVO6", "space_group": "P2_1/c", "property": "relaxed structure and formation energy", "method": {"name": "r²SCAN+U (U = 1.7 eV on Mn and 1 eV on V)", "program": "dft", "known_error": "On oxides and halides with a U in our tests, it missed measured formation enthalpies by 0.03 eV per atom and volumes by 1% on average. Its competing phases and elements may have used any of our builds. Put on one zero, their energies agreed within 0.13 meV per atom in nine of ten, but about one magnetic run in fifty ended in another state."}, "notes": ["A learned potential took the relaxation's first steps, and DFT finished it. No distortion of lower symmetry was looked for, except any that an order of spins or orbitals brings, so the crystal may be unstable against one.", "The hull is built from a list of measured and predicted phases of these elements, in the same method. Most of those were relaxed by a learned potential and then loosely by DFT, which in a few left the potential's cell as it was.", "The energies of the metals with a U, and of O₂, F₂ and Cl₂, each have a shift that is fitted to measured formation enthalpies.", "A label such as O1 counts that element's sites, in the structure's order.", "The formation energy is relative to double hcp La, Mn's fitted energy, V's fitted energy and O₂'s fitted energy.", "Our list of phases has no other structure of this formula, so none was compared.", "In our tests on oxides, the gap in r²SCAN with a U missed measured ones by 0.5 eV on average, and was about as often too wide as too narrow.", "r²SCAN+U can choose the wrong magnetic order, or give one to a crystal that really has none."], "caution": "Some of these results are doubtful; see the notes after them.", "values": {"formation_energy_eV_per_atom": -3.139, "energy_above_hull_meV_per_atom": 0, "band_gap_eV": 0.71, "gap_is_direct": true, "least_direct_gap_eV": 0.71, "density_g_per_cm3": 6.38, "volume_Å3_per_atom": 12.49, "magnetic_order": "ferromagnetic", "kind_of_order_is_decided_in_this_method": false, "net_moment_μB_per_formula_unit": 6.0, "dimensions_of_bonding": 3, "is_polar": false, "nearest_neighbours_Å": {"V–O": 1.92, "Mn–O": 2.12, "La–O": 2.39}, "neighbours": {"La": "8 O at 2.39 to 2.82 Å [2 more O at 3.20 to 3.25 Å]", "Mn": "6 O (2 at 2.12, 2 at 2.13 and 2 at 2.16 Å) [MnO₆ octahedron]", "V": "6 O (2 at 1.92, 2 at 1.96 and 2 at 1.97 Å) [VO₆ octahedron]", "O1": "1 V at 1.97 Å, 1 Mn at 2.13 Å (V–O–Mn 152°) and 2 La at 2.39 and 2.51 Å", "O2": "1 V at 1.96 Å, 1 Mn at 2.12 Å (V–O–Mn 152°) and 3 La (1 at 2.42, 1 at 2.69 and 1 at 2.79 Å)", "O3": "1 V at 1.92 Å, 1 Mn at 2.16 Å (V–O–Mn 152°) and 3 La (1 at 2.44, 1 at 2.67 and 1 at 2.82 Å)"}, "shortest_distances_of_other_pairs_Å": {"La–Mn": 3.25, "La–V": 3.26, "La–La": 3.9, "Mn–V": 3.96}, "lowest_mixture_of_other_formulas": [{"formula": "LaMnO3", "space_group": "Pnma", "share_of_atoms": 0.5, "formation_energy_eV_per_atom": -3.01, "structure_is_from": "the Materials Project"}, {"formula": "LaVO3", "space_group": "Pnma", "share_of_atoms": 0.5, "formation_energy_eV_per_atom": -3.264}], "energy_above_that_mixture_meV_per_atom": -2}, "structure": {"cell": {"a": 5.587, "b": 5.614, "c": 9.729, "beta": 125.02}, "sites": [["La", "4e", 0.256, 0.0417, 0.7486], ["Mn", "2a", 0, 0, 0], ["V", "2d", 0.5, 0, 0.5], ["O", "4e", 0.1749, 0.0206, 0.2599], ["O", "4e", 0.2614, 0.6968, 0.0437], ["O", "4e", 0.3537, 0.2246, 0.0467]], "relaxed_in": "r²SCAN+U (U = 1.7 eV on Mn and 1 eV on V)", "before_relaxation": {"source": "a calculated one from the Materials Project", "space_group": "P2_1/c", "cell": {"a": 5.626, "b": 5.702, "c": 9.797, "beta": 125}, "sites": [["La", "4e", 0.2578, 0.0472, 0.7486], ["Mn", "2a", 0, 0, 0], ["V", "2d", 0.5, 0, 0.5], ["O", "4e", 0.1671, 0.0271, 0.2603], ["O", "4e", 0.2619, 0.6926, 0.0467], ["O", "4e", 0.3623, 0.2222, 0.052]]}}, "notes_on_the_results": {"notes": ["Through its 8 O, La shares faces with 1 Mn and 1 V, edges with 4 La, 2 Mn and 2 V, and corners with 6 La, 1 Mn and 1 V. Through its 6 O, Mn shares faces with 2 La, edges with 4 La, and corners with 2 La and 6 V. Through its 6 O, V shares faces with 2 La, edges with 4 La, and corners with 2 La and 6 Mn.", "The relaxed crystal is itself among the listed phases, one from the Materials Project, and the Materials Project or the COD lists a sample in its space group.", "The magnetic order is undecided, since the lowest states are too close to rank with confidence.", "The gap depends on the order: in r²SCAN+U and on the same k-points, another state, with opposed spins and no net moment, has a gap that is 0.09 eV wider.", "Occupations of the d shells' natural orbitals, out of 1 for each spin, with U = 1.7 eV on Mn and 1 eV on V: Mn, majority 0.99 × 3, 0.96 × 2 and minority 0.11, 0.10, 0.04 × 3; V, majority 0.98, 0.39, 0.35, 0.24, 0.23 and minority 0.29, 0.28, 0.16, 0.15, 0.12.", "The electrons with a U may settle in several states, and this is the lowest that a search found in this cell.", "The band gap is direct, at the zone-boundary point k = (0.5, 0, 0). Both edges of the gap belong to the majority spin. Here k is in the reciprocal axes of the conventional cell."]}, "run_times": {"relaxation_and_ground_state": ["r²SCAN+U single point, 4 runs (20 atoms, spin-polarised): from 21 s to 73 s (both of those: 36 k-points) on 4 vCPUs, summing to 3.1 min.", "r²SCAN+U single point, 23 runs (spin-polarised): from 9 s (20 atoms, 72 k-points, light settings) to 1.9 min (80 atoms, 24 k-points, light settings) on 16 vCPUs (AMD EPYC), summing to 12 min.", "r²SCAN+U search for the lowest filling of the orbitals, 2 runs (20 atoms, 12 k-points, spin-polarised, light settings): 54 s to 2.5 min each on 4 vCPUs.", "r²SCAN+U relaxation, 3 runs (20 atoms, 72 k-points, spin-polarised, 8 steps): 30 to 51 s each on 16 vCPUs (AMD EPYC), summing to 1.9 min.", "r²SCAN+U single point with band energies, 2 runs (20 atoms, 150 k-points, spin-polarised): 18 s (bands at 33 k-points) and 40 s (bands at 166 k-points) on 16 vCPUs (AMD EPYC).", "Together these used 4.3 vCPU-hours."]}}